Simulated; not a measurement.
{"formula": "Fe2TiO5", "space_group": "Cmcm", "property": "altermagnetism and spin splitting", "method": {"name": "r²SCAN+U (U = 2.5 eV on Fe and 1.4 eV on Ti)", "program": "dft", "known_error": "Its classing of a given order agreed with a second analysis for all 137 antiferromagnets in our tests, so it is as sure as the calculated order and structure."}, "notes": ["The remaining notes are on the crystal's structure and ground state.", "A real form can lie above another if it is made at high pressure or temperature. DFT can also misrank two forms, as r²SCAN puts rutile above anatase, and hcp Co above bcc.", "In our tests on oxides, the gap in r²SCAN with a U missed measured ones by 0.5 eV on average, and was about as often too wide as too narrow.", "r²SCAN+U can choose the wrong magnetic order, or give one to a crystal that really has none."], "structure": {"cell": {"a": 3.734, "b": 9.875, "c": 9.945}, "sites": [["Fe", "8f", 0, 0.14, 0.0623], ["Ti", "4c", 0, 0.8191, 0.25], ["O", "4c", 0, 0.2527, 0.25], ["O", "8f", 0, 0.0474, 0.6188], ["O", "8f", 0, 0.3064, 0.5783]], "relaxed_in": "r²SCAN+U (U = 2.5 eV on Fe and 1.4 eV on Ti)", "starting_structure": "a calculated one from the Materials Project"}, "values": {"is_altermagnet": false, "largest_spin_moment_within_a_sphere_μB": 3.9, "best_other_order_less_best_altermagnet_meV_per_magnetic_atom": -90}, "ground_state": {"method": "r²SCAN+U", "program": "dft", "energy_above_hull_meV_per_atom": 28, "magnetic_order": "antiferromagnetic"}, "notes_on_the_results": {"notes": ["In the calculated order, spins are opposed in all of the Fe–Fe pairs at 3.03 Å and in half at 3.12 Å. The real crystal's pattern can be another.", "It isn't an altermagnet, since a translation takes one spin's atoms to the other's, which makes the two spins' bands the same at every k-point. Of the orders that were searched, the best altermagnet lies 90 meV per Fe higher. That compares the best order of each sort on the structure and k-points of the search's rougher runs, and so leaves out what each gains by relaxing.", "The remaining notes are on the crystal's structure and ground state.", "Another structure of this formula, one from the Materials Project in space group Cmc2_1, lies 9 meV per atom below the crystal."]}}